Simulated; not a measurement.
{"formula": "CsKAuF6", "space_group": "Cm", "property": "effective masses", "method": {"name": "r²SCAN without spin–orbit coupling or phonons, as the bare bands' conductivity masses, averaged over each edge's carriers at 300 K", "program": "The DFT code and BoltzTraP2 26.3.1"}, "notes": ["A carrier's mass is the harmonic mean over directions.", "The distance to the next band is the least at one k-point, among the states within 0.1 eV of the edge.", "Spin–orbit coupling on its heavy atoms can change the masses markedly.", "The moments are held in their order, which a real crystal may have lost at 300 K. Another order, even of nearly the same energy, can halve or double a heavy mass.", "Values are capped at 50 mₑ. A heavier mass is only rough, and the interpolation's noise can make it far too light.", "The remaining notes are on the crystal's structure and ground state.", "r²SCAN can choose the wrong magnetic order, or give one to a crystal that really has none."], "caution": "Some of these results are doubtful; see the notes after them.", "values": {"electron_mass_mₑ": 12, "electron_masses_by_direction_mₑ": {"along a": 6.1, "along b": 11, "along c": "over 50"}, "electron_density_of_states_mass_mₑ": 12, "effective_density_of_conduction_states_at_300_K_per_cm3": 1e+21, "distance_to_the_next_conduction_band_of_its_spin_eV": 0.07, "hole_mass_mₑ": "over 50", "hole_masses_by_direction_mₑ": {"along b": 37, "at 16° from a": "over 50", "at 16° from the normal to the ab plane": "over 50"}, "hole_density_of_states_mass_mₑ": 25, "effective_density_of_valence_states_at_300_K_per_cm3": 3.1e+21, "distance_to_the_next_valence_band_of_its_spin_eV": 1.26}, "structure": {"cell": {"a": 10.894, "b": 5.964, "c": 4.864, "beta": 89.97}, "sites": [["Cs", "2a", 0, 0, 0], ["K", "2a", 0.3467, 0, 0.5536], ["Au", "2a", 0.671, 0, 0.2934], ["F", "2a", 0.4931, 0, 0.0862], ["F", "2a", 0.8414, 0, 0.5172], ["F", "4b", 0.0998, 0.2662, 0.5204], ["F", "4b", 0.2446, 0.2629, 0.0736]], "relaxed_in": "r²SCAN", "starting_structure": "a calculated one from the Alexandria database"}, "ground_state": {"method": "r²SCAN", "program": "dft", "energy_above_hull_meV_per_atom": 21, "magnetic_order": "antiferromagnetic"}, "notes_on_the_results": {"notes": ["Electrons: 6.12 mₑ along a, 10.9 along b and 320 along c, with a harmonic mean of 11.6. Their density-of-states mass, with all bands and valleys, is 11.9 mₑ. At the edge's own wavevector, the next band of its spin lies 0.21 eV higher. Among the states within 0.1 eV of the edge, that vertical distance falls to about 0.07 eV.", "Holes: 36.7 mₑ along b, 160 at 16° from a and 210 at 16° from the normal to the ab plane, with a harmonic mean of 78. Their density-of-states mass, with all bands and valleys, is 24.6 mₑ. At the edge's own wavevector, the next band of its spin lies 1.40 eV lower. Among the states within 0.1 eV of the edge, that vertical distance falls to about 1.26 eV.", "The gap of these bands, 1.22 eV, is well under HSE06's, 2.62, so their edges may be other states than the real ones, or have other shapes.", "The magnetic cell is twice as large as the crystal's primitive cell. That folds the bands, so the next band can be the same one, brought from another wavevector.", "The remaining notes are on the crystal's structure and ground state.", "Without a U, the gap in r²SCAN of a compound with moments on an open d shell can be several times too narrow."], "on_the_method": {"known_error": "We have no test on magnets or on bands as narrow as its electrons' and holes', whose masses depend strongly on the functional, and whose real carriers often hop as small polarons."}}, "run_times": {"this_property": ["r²SCAN single point with band energies, 5 runs (18 atoms, 144 k-points, spin-polarised): from 18 s (bands at 55 k-points) to 69 s (bands at 320 k-points) on 16 vCPUs, summing to 3.6 min.", "BoltzTraP2, band interpolation and Boltzmann transport (18 atoms, 8 bands, 194 irreducible k-points): 4 s on 4 vCPUs (AMD EPYC).", "Together these used 58 vCPU-minutes."]}}